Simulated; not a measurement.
{"formula": "K2TiW3O12", "space_group": "R-3m", "property": "relaxed structure and formation energy", "method": {"name": "r²SCAN", "program": "dft", "known_error": "On oxides and halides in our tests, it missed measured formation enthalpies by 0.07 eV per atom and volumes by 1% on average. Its competing phases and elements may have used any of our builds. Put on one zero, their energies agreed within 0.13 meV per atom in nine of ten, but about one magnetic run in fifty ended in another state."}, "notes": ["The values with spin–orbit coupling rest on a further run, with no atom moved. All the others leave it out.", "The hull is built from a list of measured and predicted phases of these elements, in the same method. Most of those were relaxed by a learned potential and then loosely by DFT, which in a few left the potential's cell as it was.", "In our tests the cohesive energies of 22 transition metals missed by 0.4 eV per atom on average, and a compound carries its elements' errors in proportion.", "A label such as O1 counts that element's sites, in the structure's order.", "The formation energy is relative to bcc K, ω-Ti (lower in r²SCAN than its usual form), bcc W and O₂ molecules.", "Our list of phases has no other structure of this formula, so none was compared.", "The gap in r²SCAN is typically 20 to 30% too narrow, by our tests.", "With spin–orbit coupling a gap in r²SCAN is usually too narrow, so it needn't be nearer the real one than the gap without."], "values": {"formation_energy_eV_per_atom": -2.511, "energy_above_hull_meV_per_atom": 26, "cohesive_energy_eV_per_atom": 6.09, "band_gap_eV": 2.96, "gap_is_direct": false, "least_direct_gap_eV": 3.0, "density_g_per_cm3": 5.39, "volume_Å3_per_atom": 14.87, "magnetic_order": "none", "formation_energy_with_spin_orbit_eV_per_atom": -2.502, "band_gap_with_spin_orbit_eV": 2.8, "least_direct_gap_with_spin_orbit_eV": 2.9, "dimensions_of_bonding": 3, "is_polar": false, "nearest_neighbours_Å": {"W–O": 1.87, "Ti–O": 1.94, "K–O": 2.99}, "neighbours": {"K": "9 O (3 at 2.99, 3 at 3.25 and 3 at 3.46 Å) [6 more O at 3.76 Å]", "Ti": "6 O at 1.94 Å [TiO₆ octahedron]", "W": "6 O (2 at 1.87 and 4 at 1.92 Å) [WO₆ octahedron]", "O1": "2 W at 1.92 Å (142° apart) and 2 K at 3.25 and 3.46 Å", "O2": "1 W at 1.87 Å, 1 Ti at 1.94 Å (W–O–Ti 142°) and 1 K at 2.99 Å"}, "shortest_distances_of_other_pairs_Å": {"Ti–W": 3.6, "W–W": 3.63, "K–W": 3.86}, "lowest_mixture_of_other_formulas": [{"formula": "K2W4O13", "space_group": "P1", "share_of_atoms": 0.528, "formation_energy_eV_per_atom": -2.369, "structure_is_from": "the Materials Project"}, {"formula": "K2W2O7", "space_group": "P2_1/c", "share_of_atoms": 0.306, "formation_energy_eV_per_atom": -2.396, "structure_is_from": "the Materials Project"}, {"formula": "TiO2", "space_group": "I4_1/amd", "share_of_atoms": 0.167, "formation_energy_eV_per_atom": -3.326, "structure_is_from": "the Materials Project"}], "energy_above_that_mixture_meV_per_atom": 26}, "structure": {"cell": {"a": 7.263, "c": 17.575}, "sites": [["K", "6c", 0, 0, 0.3512], ["Ti", "3a", 0, 0, 0], ["W", "9d", 0.5, 0, 0.5], ["O", "18h", 0.1231, 0.8769, 0.1887], ["O", "18h", 0.1255, 0.8745, 0.9356]], "relaxed_in": "r²SCAN", "before_relaxation": {"source": "a calculated one from the Alexandria database", "space_group": "R-3m", "cell": {"a": 7.375, "c": 17.797}, "sites": [["K", "6c", 0, 0, 0.3569], ["Ti", "3a", 0, 0, 0], ["W", "9d", 0.5, 0, 0.5], ["O", "18h", 0.1243, 0.8757, 0.1893], ["O", "18h", 0.125, 0.875, 0.9361]]}}, "notes_on_the_results": {"notes": ["DFT reaches this structure both by itself and after a learned potential has taken the relaxation's first steps. No distortion of lower symmetry was looked for, except any that an order of spins or orbitals brings, so the crystal may be unstable against one.", "Through its 6 O, Ti shares corners with 6 W. Through its 6 O, W shares corners with 2 Ti and 4 W (W–O–W 142°). That count leaves out K.", "The TiO₂ in the mixture lies 14 meV per atom below its usual form, which is in space group P4_2/mnm (COD 9001681).", "The relaxed crystal is itself among the listed phases, one from Alexandria.", "No moments survive from a start with parallel spins.", "The band gap is indirect, from a point near k = (0.2, 0.4, 1) to Γ. The least direct gap lies at a point near k = (0.35, 0.35, 0). Here k is in the reciprocal axes of the conventional cell."]}, "run_times": {"relaxation_and_ground_state": ["The learned potential PET-MAD, first guess at the structure, which DFT may not use (18 atoms): 19 s on 4 vCPUs (AMD EPYC).", "r²SCAN single point, 4 runs (18 atoms): from 10 s (3×3×3 k-mesh) to 26 s (50 k-points, spin-polarised) on 4 vCPUs (Intel Xeon), summing to 75 s.", "r²SCAN relaxation, 2 runs (18 atoms): 18 s (3×3×3 k-mesh, 5 steps) and 27 s (50 k-points, 6 steps) on 4 vCPUs (Intel Xeon).", "r²SCAN single point with band energies, 3 runs (18 atoms, 50 k-points): from 20 s (bands at 19 k-points) to 31 s (bands at 33 k-points) on 4 vCPUs (Intel Xeon), summing to 73 s.", "r²SCAN+SOC single point with band energies, 2 runs (18 atoms, 3×3×3 k-mesh): 11 s (bands at 11 k-points) and 13 s (with a search for the band edges over many further k-points) on 16 vCPUs (Intel Xeon).", "Together these used 21 vCPU-minutes."]}}